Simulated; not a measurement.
{"subject": "A step of wet etching: the Si–O bond of Si(OH)₃–OPO(OH)₂, attacked in water by water, with 3 further water molecules", "context": "The cluster is a free molecule that stands for one site of phosphosilicate glass, with no lattice to hold it. The etchant is met in rinses and every aqueous bath. Clusters and etchants are crossed systematically, so this needn't be a workable etch, and one step's rate isn't a film's etch rate.", "cluster_smiles": "O=P(O)(O)[O:2][Si:1](O)(O)O", "etchant_smiles": "[OH2:3]", "numbered_atoms": "1 is the centre, 2 leaves it, and 3 or an atom like it attacks. Protons on N, O, S and halogens are free to move, so the names are of the starting forms.", "total_charge": 0, "method": {"search": "A learned potential (OrbMol-v2), with a correction for the solvent that we fitted to DFT, searched at random for the complexes, intermediates and saddles, with protons passing directly or by way of the other molecules. It kept only paths on which the named etchant breaks the named bond, though a water may bind the centre too, and which leave the cluster's other bonds whole. So an attack by another of the molecules, on another bond or on a capping group may be faster. Most of that search ran on a quicker network that we taught to copy the potential, which then refined the lowest. All structures are closed shells, so no path by way of radicals, or of the solid's own electrons and holes, was searched.", "structures_and_vibrations": "B3LYP-D4 in PySCF, in a C-PCM continuum of water with SMD's radii (but at least 2 Å for metals), then converged the lowest candidates, followed each saddle downhill to both its ends by relaxations in short steps, and gave the vibrations, by differences of its forces. Its basis is def2-SVP on H to F, and def2-TZVP on heavier atoms without the main groups' f functions, with diffuse functions on N, chalcogens and halogens. Every structure, vibration and energy here is from DFT or beyond. ", "energies": "Final energies are single points by PySCF, in the def2-TZVPD basis with density fitting, in SMD's continuum of water at 25 °C, with SMD18's radii for Br and I and at least 2 Å for each metal. Elements past Kr have def2's scalar-relativistic core potentials, and there is no other relativity, no spin–orbit coupling and no counterpoise correction. The second continuum is C-PCM, with 1.2 times the van der Waals radii (1.32 Å for H, and at least 2.4 Å for metals) and no surface tensions. The values in a vacuum are on the same structures. There most ions with two or more negative charges don't bind their last electrons, which only the basis holds in. CCSD(T) is a composite estimate of its basis limit in a vacuum, with ωB97M-V's solvation energy added: Hartree–Fock in quadruple zeta, MP2's correlation extrapolated from triple and quadruple zeta (both by PySCF), and Psi4's DLPNO-CCSD(T) less its local MP2 in triple zeta, with its normal cut-offs, but for a tight one on pairs and looser ones on triples. The bases are jun-cc-pV(n+d)Z for H, B to F and Al to Cl, cc-pwCVnZ for the d block, and aug-cc-pwCVnZ less its highest diffuse shell for the heavier p block, with core potentials from Cu on. The d block's outer cores and the heavier p block's d shells are correlated, and other cores are frozen. On 14 small reactions of ours, the local approximation was 0.014 eV (0.6% of their mean size) from canonical CCSD(T) on average, and at most 0.04 eV (3%), and bound every complex a little too weakly. ωB97M-V was repeated in def2-QZVPPD, as a check of the basis. Psi4 repeated ωB97M-V as a second code, with PCMSolver's IEF-PCM on the same spheres, in the median of five tilings. It began from PySCF's orbitals in a small basis, and took from PySCF SMD's surface tensions and any core potentials' integrals.", "charges_and_bond_orders": "Charges, Wiberg's bond orders (both in intrinsic atomic orbitals) and frontier levels are ωB97M-V's in SMD. Atoms are numbered by their lines in that point's own structure, and angles are in degrees.", "free_energies": "A free energy adds to each method's energy the zero-point and thermal terms of a rigid rotor and harmonic oscillator, with Grimme's free-rotor entropy for soft modes, at 1 mol/L. Each state is the lowest arrangement that was found for it, with no symmetry number or entropy of conformers, so values are for one bond. Changes of conformer and of hydrogen bonds, the moves of protons away from an intermediate's centre or within the reactants' and products' complexes, and a metal's uptake of water are all taken to be fast.", "barriers_and_rates": "The barrier is the largest rise in free energy along the path, from the separate reactants, their complex, or any intermediate that is reached before that rise's top. B3LYP-D4, with estimated thermal terms, judges which minima off the path are so reached. But where such a minimum seemed deep enough to raise the barrier, and its way in lay within about 30 kJ/mol of that top, ωB97M-V at 25 °C settles it for all methods. Every method's barrier is along the path that is lowest by ωB97M-V, which needn't be its own lowest. Rates are Eyring's, with no tunnelling or recrossing. The continuum is that of pure water at 25 °C at every temperature, which is a rough stand-in for a hot or concentrated bath, and its own entropy is counted in the energy. Bringing molecules together costs a gas's entropy here, so a barrier from the separate reactants probably grows too fast with temperature, by roughly 15 kJ/mol in 100 K, and these rates give no reliable activation energy."}, "known_errors": "These calculations missed their check against measurements, in every method. On 31 measured rates of molecules in water, ωB97M-V's barriers are 13 kJ/mol (17%) off on average, which is over a hundredfold in rate. It orders 49 of 53 clearly different pairs of molecules' rates rightly, but its differences are about as far off as the measured ones are large. Against 19 etch rates of Si, Ge and their compounds, each taken as one site's barrier, it's 27 kJ/mol (30%) off, and orders only 16 of 21 clear pairs rightly, so it doesn't predict selectivities. Its 22 activation energies are 30 kJ/mol (51%) too low on average. No molecule tested an oxidation, fluoride's attack on Si, or any bond of Si or Ge but Si–O, and nothing tested HfO₂, ZrO₂, a low-k film or any III–V compound but AlN. For Si–O bonds, ωB97M-V's barriers are 13 kJ/mol (19%) too high on average for four methylsiloxanes with H₃O⁺ and OH⁻, but 30 (30%) too low against six etch rates of silica. In our own tests, three new searches in place of the one, with an earlier and less thorough way of following them up, moved 102 barriers by 4 kJ/mol (6%) on average, 13 of them by over 10, and by at most 26. Converging and vibrating the structures again in a triple-zeta basis on every atom moved 21 smaller cases' barriers by 1.2 kJ/mol (1.4%) on average, and by at most 4. The forces leave out the grid's response. Adding it, on a finer grid, moved 34 structures' free energies by 0.3 kJ/mol on average (0.4% of a typical barrier), and by at most 3.", "separate_reactants": {"about": "The zero of every level is the cluster alone at 1 mol/L, and the etchant together with its waters at 13.8 mol/L, which is pure water's 55.3 shared among such clusters, each in the continuum.", "cluster": {"centre": "Si6", "centre's_charge": 1.98, "centre's_neighbours": [{"atoms": "Si6–O5", "group": "O(P), which leaves", "length_ang": 1.662, "bond_order": 0.63, "charge": -0.98, "hydrogen_bonds_accepted": 0}, {"atoms": "Si6–O7", "group": "OH", "length_ang": 1.619, "bond_order": 0.78, "charge": -0.9, "hydrogen_bonds_accepted": 0, "angle_from_the_leaving_atom": 111}, {"atoms": "Si6–O8", "group": "OH", "length_ang": 1.632, "bond_order": 0.75, "charge": -0.9, "hydrogen_bonds_accepted": 1, "angle_from_the_leaving_atom": 101}, {"atoms": "Si6–O9", "group": "OH", "length_ang": 1.617, "bond_order": 0.79, "charge": -0.9, "hydrogen_bonds_accepted": 0, "angle_from_the_leaving_atom": 110}], "highest_filled_eV": -11.441, "lowest_empty_eV": 0.511}, "etchant_with_its_waters": {"molecules": "4 H₂O", "highest_filled_eV": -11.552}}, "mechanism": "associative: the centre takes a new group, and the bond breaks afterwards", "lowest_path_found": [{"point": "the reactants' complex", "molecules": "SiH₅PO₇ + 4 H₂O", "free_energy_at_25_C_kJ_per_mol": {"ωB97M-V": -18.6, "PBE0-D3(BJ)": -27.5, "r²SCAN-D4": -28.3, "LC-ωPBE-D3(BJ)": -19.1, "CCSD(T)": -14.3, "ωB97M-V in C-PCM": -16.5}, "energy_without_thermal_terms_by_ωB97M-V_kJ_per_mol": -78.1, "centre": "Si6", "centre's_charge": 1.96, "centre's_neighbours": [{"atoms": "Si6–O5", "group": "O(P), which leaves", "length_ang": 1.658, "bond_order": 0.64, "charge": -0.98, "hydrogen_bonds_accepted": 0}, {"atoms": "Si6–O7", "group": "OH", "length_ang": 1.639, "bond_order": 0.72, "charge": -0.89, "hydrogen_bonds_accepted": 1, "angle_from_the_leaving_atom": 107}, {"atoms": "Si6–O8", "group": "OH", "length_ang": 1.614, "bond_order": 0.81, "charge": -0.94, "hydrogen_bonds_accepted": 0, "angle_from_the_leaving_atom": 110}, {"atoms": "Si6–O9", "group": "OH", "length_ang": 1.619, "bond_order": 0.79, "charge": -0.93, "hydrogen_bonds_accepted": 0, "angle_from_the_leaving_atom": 109}]}, {"point": "saddle 1", "what": "Between the two ends of its descents, Si6–O13 forms.", "unstable_mode_per_cm": "101i", "that_mode_mostly_changes": ["Si6–O13"], "free_energy_at_25_C_kJ_per_mol": {"ωB97M-V": 10.6, "PBE0-D3(BJ)": 12.1, "r²SCAN-D4": 7.8, "LC-ωPBE-D3(BJ)": 14.0, "CCSD(T)": 15.3, "ωB97M-V in C-PCM": 9.6}, "energy_without_thermal_terms_by_ωB97M-V_kJ_per_mol": -45.4, "note": "By ωB97M-V, with the thermal terms, it lies under a neighbouring minimum, and so is no barrier from that side.", "centre": "Si6", "centre's_charge": 1.91, "centre's_neighbours": [{"atoms": "Si6–O5", "group": "O(P), which leaves", "length_ang": 1.698, "bond_order": 0.58, "charge": -0.98, "hydrogen_bonds_accepted": 0}, {"atoms": "Si6–O7", "group": "OH", "length_ang": 1.648, "bond_order": 0.73, "charge": -0.89, "hydrogen_bonds_accepted": 1, "angle_from_the_leaving_atom": 95}, {"atoms": "Si6–O8", "group": "OH", "length_ang": 1.631, "bond_order": 0.78, "charge": -0.93, "hydrogen_bonds_accepted": 0, "angle_from_the_leaving_atom": 100}, {"atoms": "Si6–O9", "group": "OH", "length_ang": 1.642, "bond_order": 0.73, "charge": -0.89, "hydrogen_bonds_accepted": 1, "angle_from_the_leaving_atom": 97}, {"atoms": "Si6–O13", "group": "OH₂", "length_ang": 2.32, "bond_order": 0.2, "charge": -0.73, "hydrogen_bonds_accepted": 0, "angle_from_the_leaving_atom": 176}]}, {"point": "intermediate 1", "what": "an adduct", "molecules": "SiH₇PO₈ + 3 H₂O", "free_energy_at_25_C_kJ_per_mol": {"ωB97M-V": 16.5, "PBE0-D3(BJ)": 12.9, "r²SCAN-D4": 9.3, "LC-ωPBE-D3(BJ)": 14.6, "CCSD(T)": 21.6, "ωB97M-V in C-PCM": 23.5}, "energy_without_thermal_terms_by_ωB97M-V_kJ_per_mol": -48.4, "centre": "Si6", "centre's_charge": 1.89, "centre's_neighbours": [{"atoms": "Si6–O5", "group": "O(P), which leaves", "length_ang": 1.751, "bond_order": 0.54, "charge": -0.98, "hydrogen_bonds_accepted": 0}, {"atoms": "Si6–O7", "group": "OH", "length_ang": 1.666, "bond_order": 0.69, "charge": -0.88, "hydrogen_bonds_accepted": 1, "angle_from_the_leaving_atom": 92}, {"atoms": "Si6–O8", "group": "OH", "length_ang": 1.65, "bond_order": 0.74, "charge": -0.91, "hydrogen_bonds_accepted": 0, "angle_from_the_leaving_atom": 95}, {"atoms": "Si6–O9", "group": "OH", "length_ang": 1.668, "bond_order": 0.69, "charge": -0.87, "hydrogen_bonds_accepted": 1, "angle_from_the_leaving_atom": 92}, {"atoms": "Si6–O13", "group": "OH₂", "length_ang": 1.938, "bond_order": 0.38, "charge": -0.71, "hydrogen_bonds_accepted": 0, "angle_from_the_leaving_atom": 178}]}, {"point": "saddle 2", "what": "Between the two ends of its descents, H22 moves from O11 to O13.", "unstable_mode_per_cm": "559i", "that_mode_mostly_changes": ["O13–H22", "O11–H22"], "free_energy_at_25_C_kJ_per_mol": {"ωB97M-V": 28.2, "PBE0-D3(BJ)": 22.1, "r²SCAN-D4": 15.5, "LC-ωPBE-D3(BJ)": 25.3, "CCSD(T)": 34.4, "ωB97M-V in C-PCM": 34.1}, "energy_without_thermal_terms_by_ωB97M-V_kJ_per_mol": -30.2, "centre": "Si6", "centre's_charge": 1.89, "centre's_neighbours": [{"atoms": "Si6–O5", "group": "O(P), which leaves", "length_ang": 1.815, "bond_order": 0.48, "charge": -0.99, "hydrogen_bonds_accepted": 0}, {"atoms": "Si6–O7", "group": "OH", "length_ang": 1.674, "bond_order": 0.69, "charge": -0.88, "hydrogen_bonds_accepted": 1, "angle_from_the_leaving_atom": 91}, {"atoms": "Si6–O8", "group": "OH", "length_ang": 1.674, "bond_order": 0.69, "charge": -0.88, "hydrogen_bonds_accepted": 1, "angle_from_the_leaving_atom": 89}, {"atoms": "Si6–O9", "group": "OH", "length_ang": 1.667, "bond_order": 0.7, "charge": -0.88, "hydrogen_bonds_accepted": 1, "angle_from_the_leaving_atom": 90}, {"atoms": "Si6–O11", "group": "OH₂", "length_ang": 1.812, "bond_order": 0.48, "charge": -0.77, "hydrogen_bonds_accepted": 0, "angle_from_the_leaving_atom": 178}], "other_changing_bonds": [{"atoms": "O11–H22", "length_ang": 1.199, "bond_order": 0.43}, {"atoms": "O13–H22", "length_ang": 1.22, "bond_order": 0.41}]}, {"point": "intermediate 2", "what": "an adduct", "molecules": "SiH₇PO₈ + 3 H₂O", "free_energy_at_25_C_kJ_per_mol": {"ωB97M-V": 19.2, "PBE0-D3(BJ)": 12.2, "r²SCAN-D4": 7.2, "LC-ωPBE-D3(BJ)": 15.9, "CCSD(T)": 26.5, "ωB97M-V in C-PCM": 18.1}, "energy_without_thermal_terms_by_ωB97M-V_kJ_per_mol": -41.0, "centre": "Si6", "centre's_charge": 1.88, "centre's_neighbours": [{"atoms": "Si6–O5", "group": "O(P), which leaves", "length_ang": 1.919, "bond_order": 0.4, "charge": -0.98, "hydrogen_bonds_accepted": 0}, {"atoms": "Si6–O7", "group": "OH", "length_ang": 1.678, "bond_order": 0.68, "charge": -0.87, "hydrogen_bonds_accepted": 1, "angle_from_the_leaving_atom": 86}, {"atoms": "Si6–O8", "group": "OH", "length_ang": 1.713, "bond_order": 0.63, "charge": -0.95, "hydrogen_bonds_accepted": 0, "angle_from_the_leaving_atom": 178}, {"atoms": "Si6–O9", "group": "OH", "length_ang": 1.704, "bond_order": 0.62, "charge": -0.85, "hydrogen_bonds_accepted": 2, "angle_from_the_leaving_atom": 85}, {"atoms": "Si6–O11", "group": "OH", "length_ang": 1.663, "bond_order": 0.72, "charge": -0.92, "hydrogen_bonds_accepted": 0, "angle_from_the_leaving_atom": 86}]}, {"point": "saddle 3", "what": "Between the two ends of its descents, Si6–O5 breaks.", "unstable_mode_per_cm": "134i", "that_mode_mostly_changes": ["O5–Si6"], "free_energy_at_25_C_kJ_per_mol": {"ωB97M-V": 19.3, "PBE0-D3(BJ)": 15.1, "r²SCAN-D4": 10.1, "LC-ωPBE-D3(BJ)": 19.2, "CCSD(T)": 26.6, "ωB97M-V in C-PCM": 18.5}, "energy_without_thermal_terms_by_ωB97M-V_kJ_per_mol": -38.4, "centre": "Si6", "centre's_charge": 1.91, "centre's_neighbours": [{"atoms": "Si6–O5", "group": "O(P), which leaves", "length_ang": 2.186, "bond_order": 0.26, "charge": -1.0, "hydrogen_bonds_accepted": 0}, {"atoms": "Si6–O7", "group": "OH", "length_ang": 1.661, "bond_order": 0.7, "charge": -0.87, "hydrogen_bonds_accepted": 1, "angle_from_the_leaving_atom": 82}, {"atoms": "Si6–O8", "group": "OH", "length_ang": 1.68, "bond_order": 0.68, "charge": -0.94, "hydrogen_bonds_accepted": 0, "angle_from_the_leaving_atom": 178}, {"atoms": "Si6–O9", "group": "OH", "length_ang": 1.683, "bond_order": 0.65, "charge": -0.85, "hydrogen_bonds_accepted": 2, "angle_from_the_leaving_atom": 81}, {"atoms": "Si6–O11", "group": "OH", "length_ang": 1.646, "bond_order": 0.75, "charge": -0.91, "hydrogen_bonds_accepted": 0, "angle_from_the_leaving_atom": 81}]}, {"point": "the products' complex", "molecules": "H₃PO₄ + SiH₄O₄ + 3 H₂O", "free_energy_at_25_C_kJ_per_mol": {"ωB97M-V": -16.4, "PBE0-D3(BJ)": -25.2, "r²SCAN-D4": -28.5, "LC-ωPBE-D3(BJ)": -15.9, "CCSD(T)": -11.1, "ωB97M-V in C-PCM": -12.9}, "energy_without_thermal_terms_by_ωB97M-V_kJ_per_mol": -75.6, "centre": "Si6", "centre's_charge": 1.94, "centre's_neighbours": [{"atoms": "Si6–O5", "group": "OH(P), which leaves", "length_ang": 4.733, "bond_order": 0, "charge": -0.9, "hydrogen_bonds_accepted": 0}, {"atoms": "Si6–O7", "group": "OH", "length_ang": 1.642, "bond_order": 0.72, "charge": -0.91, "hydrogen_bonds_accepted": 1}, {"atoms": "Si6–O8", "group": "OH", "length_ang": 1.635, "bond_order": 0.75, "charge": -0.92, "hydrogen_bonds_accepted": 0}, {"atoms": "Si6–O9", "group": "OH", "length_ang": 1.634, "bond_order": 0.76, "charge": -0.94, "hydrogen_bonds_accepted": 0}, {"atoms": "Si6–O11", "group": "OH", "length_ang": 1.632, "bond_order": 0.76, "charge": -0.94, "hydrogen_bonds_accepted": 0}]}], "barrier": {"at_25_C_kJ_per_mol": {"ωB97M-V": 46.7, "PBE0-D3(BJ)": 49.6, "r²SCAN-D4": 43.8, "LC-ωPBE-D3(BJ)": 44.4, "CCSD(T)": 48.7, "ωB97M-V in C-PCM": 50.6}, "range_over_the_methods_kJ_per_mol": 6.8, "that_range_as_percent_of_ωB97M-V's_barrier": 15, "by_ωB97M-V_it_runs": "from the reactants' complex to saddle 2", "its_parts_by_ωB97M-V_kJ_per_mol": {"energy_in_a_vacuum": 58.2, "the_continuum": -10.4, "zero_point_energy": -3.5, "thermal_enthalpy": -2.8, "minus_T_times_entropy": 5.2}, "the_same_rise_by_the_structures'_B3LYP-D4_kJ_per_mol": 64.0, "the_same_rise_in_repeats_kJ_per_mol": {"ωB97M-V/def2-QZVPPD": 49.5, "ωB97M-V by Psi4": 46.6}}, "rates": [{"celsius": 25, "barrier_by_ωB97M-V_kJ_per_mol": 46.7, "log10_of_the_rate_per_second_in_pure_water": {"ωB97M-V": 4.6, "PBE0-D3(BJ)": 4.1, "r²SCAN-D4": 5.1, "LC-ωPBE-D3(BJ)": 5.0, "CCSD(T)": 4.3, "ωB97M-V in C-PCM": 3.9}}, {"celsius": 80, "barrier_by_ωB97M-V_kJ_per_mol": 47.7, "log10_of_the_rate_per_second_in_pure_water": {"ωB97M-V": 5.8, "PBE0-D3(BJ)": 5.4, "r²SCAN-D4": 6.2, "LC-ωPBE-D3(BJ)": 6.2, "CCSD(T)": 5.5, "ωB97M-V in C-PCM": 5.2}}, {"celsius": 160, "barrier_by_ωB97M-V_kJ_per_mol": 54.4, "log10_of_the_rate_per_second_in_pure_water": {"ωB97M-V": 6.4, "PBE0-D3(BJ)": 6.7, "r²SCAN-D4": 7.4, "LC-ωPBE-D3(BJ)": 6.7, "CCSD(T)": 5.6, "ωB97M-V in C-PCM": 5.7}}], "net_reaction": {"about": "That bond's reaction with the neutral reagent, between separate molecules in the continuum with no explicit water, each at 1 mol/L but for water, which is pure. Against eight measured equilibria, ωB97M-V's net reactions are 28 kJ/mol (109%) too favourable for the four in which HF replaces a borate's OH, and 6 (47%) off on average for the rest.", "smiles": "O + O=P(O)(O)O[Si](O)(O)O >> O=P(O)(O)O + O[Si](O)(O)O", "free_energy_at_25_C_kJ_per_mol": {"ωB97M-V": -7.4, "PBE0-D3(BJ)": -7.0, "r²SCAN-D4": -8.4, "LC-ωPBE-D3(BJ)": -5.6, "CCSD(T)": -5.8, "ωB97M-V in C-PCM": -5.6}, "energy_without_thermal_terms_by_ωB97M-V_kJ_per_mol": 11.2}, "other_saddles_or_held_points": {"about": "These are the structures' own B3LYP-D4 energies, with no thermal terms, above the reactants' complex. None is on the paths above.", "list": [{"between": ["the products' complex", "intermediate 1"], "is_a_saddle": true, "energy_kJ_per_mol": 74.3, "changing_bonds_ang": ["O–Si 2.30", "O–H 1.40", "O–H 1.08", "O–H 1.03", "O–H 1.52"]}, {"between": ["the reactants' complex", "intermediate 2"], "is_a_saddle": true, "energy_kJ_per_mol": 93.2, "changing_bonds_ang": ["O–H 1.17", "O–H 1.07", "O–H 1.43", "O–H 1.25"]}]}, "starts_in_the_search": 10249, "series": ["Si(OH)₃ bound to a glass's dopant through O, in which what changes is the group that leaves", "Si(OH)₃–OPO(OH)₂ with each etchant"], "structures_ang": {"the separate cluster": ["O -0.582 2.115 -0.240", "P 0.172 1.199 -1.285", "O 1.062 1.993 -2.139", "O -0.923 0.339 -2.044", "O 0.894 0.078 -0.455", "Si 0.481 -0.945 0.788", "O 0.092 -2.417 0.239", "O -0.746 -0.121 1.479", "O 1.769 -1.212 1.728", "H -0.997 1.615 0.496", "H -1.496 0.835 -2.657", "H -0.673 -2.530 -0.346", "H -1.244 -0.471 2.234", "H 2.190 -0.479 2.203"], "the reactants' complex": ["O 2.399 -0.629 1.909", "P 1.598 -0.649 0.666", "O 2.439 -0.259 -0.593", "O 0.956 -2.067 0.442", "O 0.410 0.382 0.668", "Si -1.185 0.653 1.034", "O -1.585 2.096 0.367", "O -1.377 0.703 2.635", "O -2.094 -0.480 0.319", "O 0.863 0.075 -2.636", "O -0.612 2.297 -2.290", "O -0.709 -1.880 -1.580", "O 0.636 -0.312 4.057", "H 1.887 -0.106 -1.436", "H 0.336 -2.138 -0.351", "H -1.344 2.909 0.837", "H -0.665 0.302 3.216", "H -1.720 -1.003 -0.432", "H 0.329 0.914 -2.548", "H 1.255 0.089 -3.523", "H -1.003 2.287 -1.390", "H -1.371 2.336 -2.892", "H -1.014 -2.611 -2.140", "H -0.208 -1.252 -2.158", "H 0.441 -1.185 4.433", "H 1.340 -0.473 3.386"], "saddle 1": ["O -1.920 -3.022 0.077", "P -1.515 -1.840 -0.719", "O -2.648 -1.400 -1.714", "O -0.207 -2.114 -1.573", "O -1.203 -0.588 0.146", "Si 0.042 0.507 0.514", "O -0.799 1.851 0.065", "O 0.243 0.183 2.100", "O 1.142 -0.068 -0.562", "O -0.978 -2.201 2.725", "O -2.463 1.174 -2.153", "O 3.594 1.096 -0.637", "O 1.645 2.112 1.004", "H -2.615 -0.410 -1.948", "H 0.497 -1.431 -1.395", "H -0.328 2.695 0.140", "H -0.193 -0.661 2.388", "H 2.059 0.288 -0.645", "H -0.379 -2.868 3.093", "H -1.306 -2.589 1.886", "H -1.948 1.525 -1.392", "H -3.321 1.624 -2.111", "H 3.888 1.525 -1.457", "H 4.362 0.599 -0.312", "H 1.861 2.072 1.949", "H 2.490 1.942 0.531"], "intermediate 1": ["O -2.847 -2.940 1.577", "P -1.944 -2.127 0.736", "O -2.686 -1.732 -0.601", "O -0.640 -2.935 0.321", "O -1.436 -0.820 1.401", "Si -0.067 0.271 1.419", "O -0.845 1.350 0.415", "O -0.078 0.481 3.055", "O 0.922 -0.878 0.724", "O 1.291 0.129 -2.587", "O -1.431 0.162 -1.955", "O 2.549 1.778 -0.838", "O 1.415 1.520 1.438", "H -2.219 -1.056 -1.183", "H 0.160 -2.340 0.350", "H -0.424 2.214 0.290", "H -0.735 -0.055 3.524", "H 1.847 -0.669 0.532", "H 0.321 0.089 -2.417", "H 1.605 -0.778 -2.453", "H -1.306 0.749 -1.169", "H -1.996 0.651 -2.573", "H 2.077 1.191 -1.490", "H 2.485 2.676 -1.200", "H 2.077 1.407 2.140", "H 1.907 1.663 0.545"], "saddle 2": ["O 3.359 -1.524 -2.688", "P 2.569 -1.757 -1.461", "O 3.452 -1.695 -0.127", "O 1.898 -3.196 -1.490", "O 1.454 -0.741 -1.166", "Si 0.026 -0.604 -0.054", "O 0.929 0.249 1.068", "O -0.029 -2.274 0.053", "O -0.812 0.218 -1.238", "O 0.011 2.674 2.066", "O -1.440 -0.440 0.999", "O -2.748 2.179 -1.199", "O -2.390 1.747 1.399", "H 4.250 -2.251 -0.143", "H 1.102 -3.190 -0.893", "H 1.868 0.337 0.844", "H -0.779 -2.678 0.512", "H -0.308 0.330 -2.058", "H 0.367 3.390 1.517", "H 0.426 1.849 1.717", "H -1.365 -0.868 1.867", "H -1.932 0.634 1.201", "H -3.590 1.852 -1.550", "H -2.107 1.438 -1.321", "H -1.575 2.265 1.663", "H -2.637 2.057 0.481"], "intermediate 2": ["O -1.080 2.082 -1.482", "P 0.182 1.400 -0.914", "O 1.246 2.524 -0.943", "O 0.626 0.237 -1.879", "O -0.023 0.816 0.469", "Si 0.413 -0.769 1.458", "O 1.854 0.010 1.818", "O 0.856 -2.157 2.359", "O 0.292 -1.567 -0.043", "O 3.166 2.031 0.623", "O -0.999 -0.507 2.296", "O -3.034 0.608 -2.013", "O -2.348 -1.776 -1.000", "H 2.080 2.356 -0.340", "H 0.582 -0.635 -1.383", "H 2.414 -0.508 2.416", "H 0.134 -2.768 2.560", "H 0.620 -2.479 -0.023", "H 2.756 1.261 1.102", "H 3.941 1.672 0.163", "H -1.521 0.245 1.983", "H -2.890 -2.014 -0.232", "H -3.130 0.495 -2.972", "H -1.899 1.461 -1.716", "H -1.429 -1.720 -0.654", "H -2.808 -0.297 -1.654"], "saddle 3": ["O -1.068 2.126 -1.594", "P 0.155 1.436 -0.935", "O 1.241 2.551 -1.002", "O 0.608 0.244 -1.869", "O -0.088 0.910 0.450", "Si 0.448 -0.903 1.548", "O 1.826 -0.025 1.849", "O 0.892 -2.260 2.433", "O 0.316 -1.572 0.009", "O 3.137 2.020 0.624", "O -0.974 -0.556 2.301", "O -3.053 0.628 -2.059", "O -2.347 -1.728 -0.962", "H 2.051 2.378 -0.388", "H 0.582 -0.608 -1.347", "H 2.433 -0.478 2.456", "H 0.196 -2.905 2.622", "H 0.653 -2.480 -0.052", "H 2.713 1.255 1.092", "H 3.920 1.653 0.185", "H -1.450 0.200 1.927", "H -2.891 -1.942 -0.188", "H -3.166 0.475 -3.010", "H -1.885 1.516 -1.801", "H -1.430 -1.676 -0.618", "H -2.817 -0.260 -1.671"], "the products' complex": ["O 0.297 0.562 2.637", "P -0.448 -0.706 2.087", "O -1.168 -1.299 3.362", "O -1.481 -0.403 1.055", "O 0.625 -1.741 1.644", "Si -0.237 1.372 -1.816", "O 1.191 0.707 -1.352", "O 0.098 2.719 -2.680", "O -1.134 1.789 -0.515", "O -1.713 -1.844 -1.262", "O -0.993 0.301 -2.789", "O 2.153 1.559 1.062", "O 1.020 -2.021 -0.823", "H -0.590 -1.529 4.111", "H -1.333 1.053 0.117", "H 1.598 1.043 -0.515", "H -0.632 3.239 -3.047", "H 0.798 -1.865 0.614", "H -1.783 -1.427 -0.370", "H -2.494 -2.408 -1.370", "H 1.013 0.950 2.043", "H -1.338 -0.517 -2.351", "H 3.041 1.230 1.280", "H 2.215 2.527 1.126", "H 1.191 -1.094 -1.112", "H 0.105 -2.198 -1.137"]}, "run_times": ["search by a learned potential (OrbMol-v2) plus a model of solvation (26 atoms): 868 s on 32 vCPUs (AMD EPYC).", "convergence of saddles, with the descents to their ends, by B3LYP-D4 in C-PCM water, in PySCF, 5 runs (26 atoms): 536 to 777 s each on 8 vCPUs (AMD EPYC, Intel Xeon).", "relaxation of the lowest candidates by B3LYP-D4 in C-PCM water, in PySCF, 6 runs (14 to 26 atoms): 42 to 536 s each on 8 vCPUs (AMD EPYC, Intel Xeon).", "vibrations by B3LYP-D4 in C-PCM water, in PySCF, 8 runs (14 to 26 atoms): 196 to 1,288 s each on 16 vCPUs (AMD EPYC).", "search by a learned potential (OrbMol-v2) plus a model of solvation, 2 runs (12 to 14 atoms): 189 to 287 s each on 16 vCPUs (AMD EPYC).", "relaxation of the lowest candidates by B3LYP-D4 in C-PCM water, in PySCF, 4 runs (3 to 12 atoms): 17 to 133 s each on 4 vCPUs (AMD EPYC).", "vibrations by B3LYP-D4 in C-PCM water, in PySCF, 4 runs (3 to 12 atoms): 7 to 235 s each on 4 vCPUs (AMD EPYC, Intel Xeon).", "search by a learned potential (OrbMol-v2) plus a model of solvation, 3 runs (3 to 9 atoms): 10 to 208 s each on 4 vCPUs (AMD EPYC).", "def2-TZVPD single points in PySCF, in four functionals in SMD water, and in ωB97M-V also in C-PCM and a vacuum, 7 runs (26 atoms): 548 to 766 s each on 8 vCPUs (AMD EPYC).", "ωB97M-V/def2-QZVPPD single point in SMD water, in PySCF, 7 runs (26 atoms): 240 to 478 s each on 16 vCPUs (AMD EPYC, Intel Xeon).", "def2-TZVPD single points in PySCF, in four functionals in SMD water, and in ωB97M-V also in C-PCM and a vacuum, 5 runs (3 to 14 atoms): 18 to 249 s each on 4 vCPUs (AMD EPYC, Intel Xeon).", "ωB97M-V/def2-QZVPPD single point in SMD water, in PySCF, 2 runs (12 to 14 atoms): 51 to 172 s each on 4 vCPUs (Intel Xeon)."]}